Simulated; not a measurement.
{"material": "amorphous Si₅₀N₃₉H₁₁ at 2.552 g/cm³", "nominal_atomic_percent": {"H": 11.0, "N": 39.0, "Si": 50.0}, "how_its_cells_were_made": "Learned potentials (NEPs) cooled 6 melts of about 108 atoms (starting temperature 3600 to 4000 K) at 7.9 to 35 K/ps, at the stated density. Of several coolings of each, the amorphous one of lowest energy was annealed by the learned potential PET-MAD. The amorphous ones were 5 from NEP89 and 1 from the NEP fitted to PBEsol. VASP, in r²SCAN+rVV10 without spin, then relaxed each glass's atoms at 0 K. Springs hindered gas molecules from forming while it was hot. The density is an input. So fast a quench leaves far more dangling bonds than a real film has, and the composition may really crystallise or unmix.", "cells": 6, "density": {"method": "It's an input.", "g_per_cm3": 2.55}, "pressure": {"method": "The static pressure at that density, in r²SCAN+rVV10 by our DFT code.", "known_error": "It was within 1.5 GPa of VASP's in 19 films. It depends on the quench, and isn't a prediction of a deposited film's stress.", "gpa": -1.4}, "thermal_conductivity": {"method": "Calculated by the harmonic theory of Allen and Feldman, in r²SCAN+rVV10 without spin, by our plane-wave PAW DFT code. That relaxed each cell's atoms again at its volume, to 0.003 eV/Å, and found its force constants by perturbation theory, at 500 eV and the k-point (¼, ¼, ¼). They were interpolated to 4×4×4 wavevectors, with the long-ranged forces of the Born charges. Those forces are left out in cells 1, 2 and 3, where the filled and empty levels at that k-point, which may be a defect's, lie within 0.5 eV, and the levels there are smeared by 0.05 eV. A mode's diffusivity sums its couplings to the others by the heat flux, and we gave that sum's delta function a Gaussian's standard deviation of 1.5 to 1.6 meV, which is four spacings of the lower half of the modes. The modes have Bose–Einstein statistics, and the structure is frozen at every temperature. Anharmonicity, the long free paths of sound waves, any electrons' heat and a film's interfaces are left out.", "known_error": "It failed its check, and can read far too low. For 17 films of silicon nitride, silicon and carbon at room temperature, it gave a median 0.7 of the measured value, and 0.4 to 1.0 for eight in ten. It told them apart no better than one constant does. Hydrogenated silicon came out at a third of the measured value, and a bulk diamond-like carbon at under a tenth. Three carbon films read 0.8 to 1.5 at room temperature, and 0.4 to 0.9 at 100 K.", "numerical_tests": "In tests on ten networks' cells, more k-points moved the value at 300 K by 1% or less, and the Born charges' forces by up to 3%. Twice the atoms raised silicon's by 11%. VASP's force constants, with our own sum, agreed within about 1% in one cell.", "cautions": ["Some of these results are doubtful; see the notes after them."], "at_300_k_w_per_m_k": 0.953, "its_standard_error_over_the_cells": 0.03, "by_cell_at_300_k_w_per_m_k": {"1": 0.877, "2": 0.938, "3": 0.93, "4": 0.912, "5": 0.999, "6": 1.06}, "thermal_diffusivity_at_300_k_mm2_per_s": 0.505, "by_temperature_w_per_m_k": {"100 K": 0.422, "150 K": 0.63, "200 K": 0.777, "250 K": 0.88, "300 K": 0.953, "400 K": 1.05, "500 K": 1.1, "600 K": 1.14}, "notes_on_the_results": {"cautions": ["In cell 6, halving or doubling the Gaussian changes the value at 300 K by 11%.", "In every cell, halving or doubling the Gaussian changes the value at 100 K by 12 to 23%."]}}, "minimum_thermal_conductivity": {"method": "Cahill and Pohl's formula, for comparison, with the speeds of sound from Voigt's averages of VASP's r²SCAN+rVV10 elastic constants. For those a learned potential proposed how the ions follow a strain.", "known_error": "For 17 films, the value at 300 K was a median 0.75 of the measured one, and 0.55 to 1.5 for eight in ten. It told them apart no better than one constant does.", "longitudinal_and_transverse_speeds_km_per_s": [8.7, 5.1], "at_300_k_w_per_m_k": 1.4, "at_high_temperature_w_per_m_k": 1.9}, "thermodynamics": {"method": "Our harmonic sums over the same r²SCAN+rVV10 modes of our DFT code, at constant volume.", "known_error": "They weren't checked against measurements. They leave out anharmonicity, expansion, the glass transition and the configurational entropy.", "heat_capacity_j_per_g_k": {"100 K": 0.204, "150 K": 0.367, "200 K": 0.513, "250 K": 0.638, "300 K": 0.74, "400 K": 0.889, "500 K": 0.986, "600 K": 1.05}, "vibrational_entropy_at_300_k_j_per_k_and_mole_of_atoms": 11.6, "zero_point_energy_mev_per_atom": 112.0}, "vibrations": {"method": "Our sums over the same harmonic r²SCAN+rVV10 modes and Allen–Feldman diffusivities of our DFT code, with the cells pooled. A participation ratio is 1 where all atoms share a mode's energy equally.", "known_error": "They weren't checked against measurements. In four cells of various glasses, VASP's wavenumbers agreed within about 5 cm⁻¹ (root mean square). So small a cell describes the lowest band poorly, and overstates a localised mode's participation ratio.", "columns": ["per cent of the modes", "their mean diffusivity in mm²/s", "per cent of the conductivity at 300 K", "their mean participation ratio at Γ", "per cent of the infrared intensity at Γ, by the Born charges of cells 4, 5 and 6"], "by_wavenumber_per_cm": {"0 to 200": [11.1, 1.003, 36.6, 0.35, 0.5], "200 to 400": [26.5, 0.565, 43.0, 0.44, 2.9], "400 to 600": [21.1, 0.315, 14.8, 0.36, 9.6], "600 to 800": [14.8, 0.134, 3.0, 0.2, 28.5], "800 to 1000": [18.6, 0.148, 2.4, 0.18, 48.9], "1000 to 1200": [4.2, 0.097, 0.2, 0.09, 6.4], "1200 to 1400": [0.1, 0.0, 0.0, 0.01, 0.0], "1400 to 1600": [0.1, 0.0, 0.0, 0.01, 0.0], "1600 to 1800": [0.1, 0.0, 0.0, 0.01, 0.0], "2000 to 2200": [1.1, 0.001, 0.0, 0.01, 1.0], "2200 to 2400": [1.9, 0.001, 0.0, 0.01, 1.9], "2400 to 2600": [0.1, 0.0, 0.0, 0.01, 0.0], "3200 to 3400": [0.2, 0.0, 0.0, 0.01, 0.3], "3400 to 3600": [0.3, 0.0, 0.0, 0.01, 0.3]}}, "dielectric_response": {"method": "Perturbation theory in r²SCAN+rVV10 by our DFT code, on a shifted 2×2×2 mesh, with the ions' part from the harmonic modes at Γ. One soft mode can dominate that part in a cell, so these are medians over cells 4, 5 and 6.", "known_error": "These weren't checked against measurements, and defect levels in a quenched cell's gap can inflate them. In 16 cells the electronic constant was a median 7% above that of a method in VASP, and the static one 11%.", "electronic_dielectric_constant": 6.46, "static_dielectric_constant": 9.74, "mean_born_charges_e": {"H": -0.3, "N": -2.77, "Si": 2.24}}, "run_times": ["r²SCAN+rVV10 relaxation, perturbation theory and Allen–Feldman sums in our DFT code, 3 runs (108 atoms): 474 to 599 s each on 16 vCPUs (AMD EPYC).", "r²SCAN+rVV10 relaxation, perturbation theory with a field and Allen–Feldman sums in our DFT code, 3 runs (108 atoms): 654 to 826 s each on 16 vCPUs (AMD EPYC)."]}